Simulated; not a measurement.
{"formula": "Na3Tl5", "space_group": "I4/mmm", "property": "optical response and colour of a metal", "method": {"name": "r²SCAN", "program": "dft", "known_error": "In our tests on 21 metals, its reflectance near 633 nm missed the measured one by 4 percentage points in the median, but by 19 to 28 in copper, TiN and AuAl₂, and in an earlier test by 38 in VN."}, "notes": ["The spectrum is that of independent particles, without local fields or spin–orbit coupling. The free electrons' damping isn't calculated, but taken as 0.1 eV. The transitions between bands are smeared by 0.1 eV, and their lifetimes, which would smooth peaks and dips, are left out.", "A reflectance is a flat surface's at normal incidence, and the colour is that of its mirror reflection in daylight. They and ε are means over polarisations. The film is free-standing and has that mean ε, and the sunlight is AM1.5G. The sphere is far smaller than the wavelength, and a value for a range is a mean over photon energy. The dip is the lowest clear local minimum from 390 to 750 nm, and its place is only rough.", "The lowest plasmon is taken as the first energy at which ε₁ rises through zero with an ε₂ under 2, or under 5 if that zero is sharp. The strongest peak of energy loss can lie far higher. Over 8 eV ε₁ often grazes zero, so the plasmon can be many eV wide, and another zero could have counted. Its energy hasn't been tested against measurement."], "caution": "The crystal's structure or ground state is in some doubt; see the notes after the results.", "values": {"unscreened_plasma_energy_of_free_electrons_eV": 6.34, "least_unscreened_plasma_energy_over_polarisations_eV": 4.95, "polarisation_of_plasmon_and_onset": "across c", "lowest_plasmon_eV": 9.56, "interband_onset_eV": null, "reflectance_percent": {"450 nm": 76, "550 nm": 87, "633 nm": 87, "650 nm": 87}, "permittivity_at_633_nm": {"ε1": -20, "ε2": 6.6}, "dip_in_reflectance": {"wavelength_nm": 460, "reflectance_percent": 75}, "interband_ε2": {"0.5 eV": 99, "0.75 eV": 57, "1 eV": 34, "1.25 eV": 23, "1.5 eV": 13, "2 eV": 5.7, "3 eV": 3.1, "5 eV": 3.0}, "plasmonic_quality_−ε1/ε2_at_633_nm": 3.0, "colour_CIELAB": {"L*": 95, "a*": -2, "b*": 6, "C*": 7}, "sunlight_absorbed_by_an_opaque_piece_percent": 14, "daylight_through_a_10_nm_film_percent": 41, "width_of_hyperbolic_range_eV": 0.0, "absorption_of_a_small_sphere_in_water_um2_per_um3": {"400 to 700 nm": 16, "700 to 1350 nm": 1.8}, "mean_interband_ε2_from_800_to_2500_nm": 41}, "structure": {"cell": {"a": 6.762, "c": 9.699}, "sites": [["Na", "2a", 0, 0, 0], ["Na", "4c", 0, 0.5, 0], ["Tl", "2b", 0, 0, 0.5], ["Tl", "8f", 0.25, 0.25, 0.25]], "relaxed_in": "r²SCAN", "starting_structure": "a calculated one, made by putting other elements into a structure from the Materials Project or the Crystallography Open Database and relaxing it with the learned potential PET-OMat"}, "ground_state": {"method": "r²SCAN", "program": "dft", "energy_above_hull_meV_per_atom": 29, "magnetic_order": "none"}, "notes_on_the_results": {"notes": ["The free electrons' plasma energy is 6.34 eV (6.9 across c and 4.9 along c). The plasmon is given for light polarised across c, where the crystal conducts best. With the transitions between bands, the lowest plasmon lies at 9.56 eV, where that polarisation's ε₁ rises through zero and ε₂, with the free electrons' part, is 0.50.", "Up to 8 eV, the mean ε₂ of the transitions between bands has local peaks of 4.3 at 2.8 eV and 3.7 at 4.4 eV. For light polarised across c, the ε₂ of the transitions between bands is already over 1 at 0.3 eV, the lowest energy that is looked at, so no onset is given. A clear window, in which it stays under 1 just above the plasmon, is looked for only where the plasmon lies under 5 eV.", "At 633 nm, by axis, ε is −22 + 5.3i across c and −17 + 9.4i along c. Depending on the polarisation, it reflects 91% across c and 80% along c, a contrast of 11 points.", "Between 0.5 and 5 eV, a small sphere of it in water absorbs with its most prominent peak at 3.36 eV, where its cross-section for each volume is 183 μm² per μm³ and ε is −3.8 + 1.5i for the polarisation that absorbs most. The sphere's plasmon needs ε₁ near −3.5 and a small ε₂.", "The remaining notes are on the crystal's structure and ground state.", "Another structure of this formula, one from Alexandria in space group Cmmm, lies 10 meV per atom below the crystal."]}, "run_times": {"this_property": ["r²SCAN single point with independent-particle optics (8 atoms, 7×7×7 k-mesh, 110 bands, k·p interpolation between the k-points): 36 s on 4 vCPUs (AMD EPYC)."]}}